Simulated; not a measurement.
{"material": "amorphous SiO₂/largely crystalline HfO₂ with an oxide layer of 75% Mo and 25% V", "family": "dipole layers between amorphous silica and largely crystalline hafnia", "design": {"dopant": "V", "codopant": "Mo", "share": 75}, "added_cations_1e14_per_cm2": {"Mo": 5.44, "V": 1.81}, "method": "Learned potentials made this structure. NEP89 quenched the two films, and PET-MAD relaxed them, and then, with every mass set to 25 u, melted the middle of the stack at 5000 K, held it at 3200 K for 4.5 ps, cooled it to 1400 K in 9 ps and then to 100 K, and relaxed it. r²SCAN at 500 eV (PAW, Γ point, dipole correction) then relaxed it for up to 12 steps, towards 0.12 eV/Å. Atoms tagged 0 stayed where the potentials put them, and those tagged 2 moved as one body. The undoped stacks' and crystalline oxides' values were calculated beforehand in the DFT code, with the same PAW files. A threshold shift is the vacuum step of a blank, which is the same stack with a layer of HfO₂, less this stack's.", "check_against_measurements": "This method missed its check: for six elements, differences between mean shifts were 0.32 V off, where 0.25 was allowed and predicting no change gives 0.44. That supports a large change's direction, and not its size. The other quantities are unchecked. No measured shift was compared for Mo. No measured shift was compared for V.", "limits": "There is no silicon channel, gate metal or fixed charge, and the layer was put at the interface by hand. The potentials have no explicit long-range electrostatics. PET-MAD's energies favour large dipoles more than r²SCAN's do, so it probably exaggerates differences between layers. The slab's free faces can set its gap. The melt's height is fixed by an assumed volume for each oxide, which the added thickness mostly repeats.", "note": "This is one small glass. Its step scatters from glass to glass by 0.6 to 1.2 V, depending on the layer, so only the mean of many is a prediction. A state's shares are as the DFT code divides it among the atoms, and another division would give other shares.", "zero_of_the_shifts": "The blank only adds HfO₂ to HfO₂, which should shift nothing, yet its vacuum step lies 0.26 ± 0.05 V from that of the stack with no layer, for an unknown cause. So the zero of these shifts is unsure by about that much, and those from the blank were mostly more negative than the measured ones. This layer's mean shift is negative from the blank and positive from the stack with no layer, so the calculation doesn't show which way it moves a threshold.", "threshold_shift_of_all_cells_V": {"mean": -0.216, "standard_error": 0.086, "cells": 121, "mean_from_the_stack_with_no_layer": 0.033}, "r2SCAN": {"vacuum_step_hafnia_less_silica_eV": -1.466, "slab_gap_eV": 2.36, "highest_filled_state_shares": {"O": 0.95, "Si": 0.0, "Hf": 0.04, "Mo": 0.01, "V": 0.0}, "lowest_empty_state_shares": {"O": 0.27, "Si": 0.0, "Hf": 0.03, "Mo": 0.11, "V": 0.6}, "threshold_shift_V": -0.311, "largest_force_left_eV_per_angstrom": 0.116, "dopants": {"Mo": {"effective_coordination_number": 4.19, "oxygen_bond_angstrom": 1.807, "share_of_its_oxygens_on_Si": 0.07, "share_of_its_oxygens_on_Hf": 0.7}, "V": {"effective_coordination_number": 3.93, "oxygen_bond_angstrom": 1.745, "share_of_its_oxygens_on_Si": 0.11, "share_of_its_oxygens_on_Hf": 0.78}}, "Si_O_Si_bridges": 43, "oxygens_on_one_Si": 10, "O_O_bonds": 0}, "structure_from_the_learned_potentials": {"cell_angstrom": [10.5, 10.5, 31.0], "elements": "O O Si O Si Si Si O O O O Si O O O O O O O Si O Si O Si O Si Si O O Si O Si O O O O O Si O O Si O Si Si O O Si O O O O Si Si O O O Si O Si O O O O O O O O Si O Si Si O O O O O Hf O O Hf Hf Hf O O Hf O O O O O Hf O O Hf Hf Hf Hf O O O O O Hf O Hf O O O Hf O O O O O O O Hf Hf Hf Hf Hf O Hf Hf O O O O O O Hf O O Hf O O O Hf O O Hf O O O O Mo O O O O O Mo V O Mo O O O O O O O O Mo O O O O Mo O O O O Mo V", "tags": "1010111001001001011010101001001001000011101110100000010011100111011000101121211111112112222112121211112112212112222211111121211111112111122111111111111111111111111111111111111", "positions_angstrom": [[3.619, 1.159, 9.914], [4.858, 1.587, 7.65], [4.888, 6.746, 9.544], [4.294, 5.002, 6.728], [0.694, 3.466, 10.85], [3.229, 1.831, 11.319], [4.03, 5.466, 14.724], [9.667, 4.363, 6.132], [8.791, 8.791, 8.276], [1.63, 2.203, 11.204], [9.619, 6.216, 7.796], [8.195, 3.984, 6.753], [4.17, 5.707, 10.574], [8.882, 0.385, 5.181], [7.023, 5.058, 6.397], [6.041, 4.649, 12.146], [2.601, 3.229, 5.916], [5.735, 2.458, 13.94], [0.334, 3.999, 9.323], [2.325, 1.642, 6.017], [1.426, 6.806, 13.486], [7.65, 1.052, 6.027], [5.311, 6.435, 14.513], [9.894, 7.629, 8.532], [6.091, 8.576, 13.024], [5.708, 5.776, 6.985], [1.197, 8.036, 6.256], [9.696, 6.07, 12.488], [0.794, 8.129, 7.854], [0.125, 5.529, 6.702], [5.495, 7.881, 10.492], [8.999, 10.402, 8.282], [2.305, 1.253, 7.62], [4.484, 4.203, 15.626], [0.942, 1.291, 5.275], [7.701, 0.554, 7.579], [5.988, 5.991, 8.572], [3.509, 1.893, 8.527], [6.918, 9.956, 10.914], [7.88, 7.585, 11.499], [4.417, 4.716, 11.825], [0.524, 9.231, 5.404], [6.578, 8.499, 11.49], [5.253, 8.032, 14.281], [1.274, 4.753, 11.646], [8.339, 3.732, 8.35], [0.646, 5.514, 12.951], [3.242, 3.494, 8.537], [4.696, 9.592, 7.093], [5.389, 7.23, 6.323], [7.774, 2.646, 5.974], [4.857, 0.524, 6.392], [4.173, 8.086, 7.001], [8.492, 5.354, 10.267], [3.883, 7.493, 8.494], [3.593, 0.827, 5.408], [9.209, 4.044, 9.665], [10.31, 6.681, 16.075], [9.059, 6.602, 11.124], [1.544, 5.079, 7.362], [6.196, 0.616, 5.494], [7.347, 1.862, 11.539], [3.725, 0.772, 12.382], [10.081, 7.389, 10.123], [0.556, 6.672, 5.636], [9.046, 0.518, 9.785], [3.616, 5.061, 13.202], [10.387, 0.167, 5.761], [2.803, 8.039, 6.14], [2.924, 4.26, 7.132], [8.14, 0.48, 11.14], [10.269, 0.291, 7.372], [2.457, 2.847, 23.157], [8.483, 0.91, 22.964], [5.998, 4.572, 23.995], [8.216, 3.537, 13.763], [1.723, 6.319, 24.972], [4.958, 6.326, 22.53], [7.801, 6.4, 17.267], [1.991, 6.288, 20.948], [6.179, 7.574, 17.594], [3.046, 10.402, 13.982], [2.11, 9.572, 15.788], [8.406, 8.217, 22.844], [9.408, 1.07, 24.75], [7.603, 6.198, 21.492], [4.667, 0.354, 15.215], [5.996, 1.072, 24.002], [8.194, 2.82, 25.096], [3.053, 8.07, 24.933], [6.886, 6.324, 23.377], [10.42, 1.185, 14.45], [2.873, 6.14, 15.704], [1.724, 9.816, 24.976], [3.965, 8.032, 23.088], [6.887, 2.821, 23.377], [0.9, 2.831, 15.18], [8.192, 6.314, 25.092], [4.235, 8.758, 17.737], [7.55, 2.812, 21.416], [4.944, 2.834, 22.588], [6.783, 8.179, 19.511], [9.41, 4.57, 24.737], [5.951, 8.564, 15.668], [3.359, 1.605, 19.207], [3.049, 1.068, 24.923], [10.472, 2.812, 24.034], [4.946, 6.113, 17.744], [6.887, 9.822, 23.38], [8.427, 4.506, 23.052], [2.484, 6.331, 23.1], [8.192, 9.816, 25.103], [10.471, 6.318, 24.036], [10.47, 9.816, 24.045], [5.996, 8.072, 24.004], [0.684, 4.565, 25.81], [4.036, 4.6, 23.132], [3.99, 1.121, 23.073], [3.296, 5.013, 17.601], [8.872, 4.468, 21.045], [4.01, 2.297, 16.118], [9.782, 7.967, 18.487], [9.409, 8.07, 24.746], [8.732, 7.761, 20.67], [3.051, 4.572, 24.922], [8.68, 9.706, 20.245], [0.468, 7.995, 21.095], [2.286, 9.717, 22.942], [3.027, 8.066, 21.181], [10.115, 2.68, 21.269], [1.329, 7.663, 15.246], [4.795, 9.823, 22.717], [0.683, 1.07, 25.819], [1.547, 3.14, 21.362], [2.6, 1.832, 14.665], [4.952, 0.264, 19.381], [1.589, 2.839, 19.297], [1.722, 2.817, 24.97], [0.682, 8.065, 25.817], [0.403, 0.093, 21.327], [8.848, 1.156, 20.932], [4.116, 3.154, 18.198], [10.022, 2.569, 16.678], [10.067, 1.244, 19.014], [0.537, 4.367, 14.084], [10.294, 2.869, 18.399], [4.042, 3.213, 11.427], [0.096, 4.886, 17.948], [9.568, 3.134, 11.046], [1.682, 7.91, 17.494], [8.81, 3.506, 19.115], [9.564, 6.413, 17.728], [10.289, 10.236, 13.6], [7.476, 1.179, 19.225], [6.358, 0.145, 16.044], [9.128, 6.012, 19.679], [2.993, 1.475, 21.181], [7.645, 0.338, 14.979], [5.992, 1.721, 16.775], [10.198, 8.896, 14.617], [2.15, 9.958, 19.393], [0.439, 4.981, 21.337], [2.402, 5.89, 19.078], [6.876, 3.109, 12.848], [9.056, 10.433, 12.35], [3.052, 4.548, 21.283], [6.698, 10.43, 21.389], [3.724, 8.491, 14.056], [2.624, 9.364, 17.665], [6.888, 9.714, 17.585], [2.189, 3.467, 16.573], [1.33, 10.01, 12.937], [2.997, 0.837, 17.379], [6.649, 10.194, 19.6], [1.527, 9.401, 21.226]]}, "structure_after_r2SCAN": {"cell_angstrom": [10.5, 10.5, 31.0], "elements": "O O Si O Si Si Si O O O O Si O O O O O O O Si O Si O Si O Si Si O O Si O Si O O O O O Si O O Si O Si Si O O Si O O O O Si Si O O O Si O Si O O O O O O O O Si O Si Si O O O O O Hf O O Hf Hf Hf O O Hf O O O O O Hf O O Hf Hf Hf Hf O O O O O Hf O Hf O O O Hf O O O O O O O Hf Hf Hf Hf Hf O Hf Hf O O O O O O Hf O O Hf O O O Hf O O Hf O O O O Mo O O O O O Mo V O Mo O O O O O O O O Mo O O O O Mo O O O O Mo V", "tags": "1010111001001001011010101001001001000011101110100000010011100111011000101121211111112112222112121211112112212112222211111121211111112111122111111111111111111111111111111111111", "positions_angstrom": [[3.619, 1.23, 9.952], [4.858, 1.587, 7.65], [4.897, 6.763, 9.545], [4.294, 5.002, 6.728], [0.65, 3.573, 10.891], [3.164, 1.917, 11.333], [4.051, 5.632, 14.776], [9.667, 4.363, 6.132], [8.791, 8.791, 8.276], [1.57, 2.278, 11.168], [9.619, 6.216, 7.796], [8.195, 3.984, 6.753], [4.16, 5.751, 10.584], [8.882, 0.385, 5.181], [7.023, 5.058, 6.397], [6.035, 4.688, 12.132], [2.601, 3.229, 5.916], [5.698, 2.536, 13.913], [0.311, 4.182, 9.387], [2.325, 1.642, 6.017], [1.346, 6.926, 13.572], [7.65, 1.052, 6.027], [5.311, 6.633, 14.595], [9.894, 7.629, 8.532], [5.956, 8.72, 13.02], [5.708, 5.776, 6.985], [1.197, 8.036, 6.256], [9.661, 6.11, 12.496], [0.794, 8.129, 7.854], [0.125, 5.529, 6.702], [5.514, 7.909, 10.477], [8.999, 10.402, 8.282], [2.305, 1.253, 7.62], [4.516, 4.384, 15.685], [0.942, 1.291, 5.275], [7.701, 0.554, 7.579], [5.988, 5.991, 8.572], [3.509, 1.893, 8.527], [6.966, 9.968, 10.93], [7.821, 7.602, 11.629], [4.405, 4.791, 11.86], [0.524, 9.231, 5.404], [6.54, 8.545, 11.525], [5.219, 8.225, 14.362], [1.254, 4.794, 11.769], [8.339, 3.732, 8.35], [0.6, 5.612, 13.031], [3.242, 3.494, 8.537], [4.696, 9.592, 7.093], [5.389, 7.23, 6.323], [7.774, 2.646, 5.974], [4.857, 0.524, 6.392], [4.173, 8.086, 7.001], [8.415, 5.417, 10.273], [3.883, 7.493, 8.494], [3.593, 0.827, 5.408], [9.178, 4.13, 9.67], [10.397, 6.853, 16.233], [8.995, 6.651, 11.15], [1.544, 5.079, 7.362], [6.196, 0.616, 5.494], [7.368, 1.873, 11.586], [3.601, 0.872, 12.438], [10.018, 7.423, 10.137], [0.556, 6.672, 5.636], [9.062, 0.526, 9.789], [3.662, 5.22, 13.246], [10.387, 0.167, 5.761], [2.803, 8.039, 6.14], [2.924, 4.26, 7.132], [8.176, 0.505, 11.161], [10.269, 0.291, 7.372], [2.303, 3.163, 23.273], [8.333, 1.238, 23.077], [5.839, 4.906, 24.112], [8.17, 3.617, 13.817], [1.564, 6.652, 25.089], [4.808, 6.657, 22.645], [7.808, 6.778, 17.305], [1.882, 6.585, 21.034], [6.142, 7.864, 17.64], [3.009, 10.62, 14.121], [2.012, 9.825, 15.909], [8.25, 8.553, 22.964], [9.249, 1.403, 24.867], [7.466, 6.529, 21.622], [4.632, 0.567, 15.34], [5.837, 1.405, 24.12], [8.035, 3.153, 25.214], [2.894, 8.404, 25.05], [6.727, 6.658, 23.494], [10.426, 1.32, 14.554], [2.876, 6.304, 15.733], [1.564, 10.149, 25.093], [3.808, 8.366, 23.21], [6.728, 3.154, 23.494], [0.853, 3.008, 15.322], [8.033, 6.647, 25.209], [4.23, 9.085, 17.817], [7.402, 3.131, 21.535], [4.796, 3.171, 22.703], [6.71, 8.479, 19.588], [9.251, 4.904, 24.854], [5.973, 8.806, 15.706], [3.242, 1.884, 19.312], [2.89, 1.401, 25.04], [10.312, 3.145, 24.151], [4.912, 6.403, 17.771], [6.727, 10.155, 23.497], [8.277, 4.833, 23.161], [2.331, 6.655, 23.214], [8.033, 10.149, 25.22], [10.312, 6.651, 24.153], [10.311, 10.149, 24.162], [5.837, 8.405, 24.121], [0.524, 4.898, 25.927], [3.881, 4.934, 23.259], [3.842, 1.462, 23.194], [3.27, 5.278, 17.69], [8.729, 4.797, 21.141], [3.984, 2.528, 16.232], [9.87, 8.237, 18.578], [9.249, 8.404, 24.863], [8.6, 8.078, 20.8], [2.892, 4.905, 25.039], [8.561, 10.014, 20.369], [0.33, 8.303, 21.211], [2.124, 10.01, 23.05], [2.89, 8.372, 21.291], [9.976, 3.007, 21.371], [1.356, 7.855, 15.308], [4.635, 10.158, 22.837], [0.524, 1.404, 25.936], [1.42, 3.447, 21.463], [2.572, 2.034, 14.786], [4.853, 0.559, 19.505], [1.473, 3.095, 19.413], [1.563, 3.15, 25.087], [0.523, 8.398, 25.934], [0.294, 0.406, 21.428], [8.709, 1.484, 21.035], [4.053, 3.414, 18.312], [9.966, 2.841, 16.816], [9.946, 1.524, 19.154], [0.471, 4.507, 14.201], [10.154, 3.159, 18.551], [3.959, 3.301, 11.5], [0.021, 5.147, 18.186], [9.526, 3.212, 11.045], [1.802, 8.064, 17.535], [8.644, 3.785, 19.228], [9.549, 6.7, 17.845], [10.254, 10.347, 13.736], [7.358, 1.472, 19.332], [6.345, 0.418, 16.123], [8.925, 6.339, 19.762], [2.876, 1.784, 21.293], [7.639, 0.549, 15.052], [6.003, 2.019, 16.81], [10.11, 9.029, 14.771], [2.05, 10.203, 19.485], [0.303, 5.305, 21.4], [2.387, 6.135, 19.191], [6.874, 3.162, 12.853], [9.108, 10.505, 12.386], [2.912, 4.856, 21.416], [6.562, 10.718, 21.504], [3.67, 8.679, 14.261], [2.578, 9.604, 17.764], [6.838, 10.014, 17.673], [2.172, 3.725, 16.637], [1.306, 10.047, 13.128], [2.958, 1.09, 17.486], [6.544, 10.482, 19.712], [1.404, 9.704, 21.323]]}, "run_times": ["melt and quench of 2 cells with the learned potential PET-MAD, 64 runs (175 atoms): 3,344 to 6,126 s each on 4 vCPUs (AMD EPYC, Intel Xeon).", "r²SCAN relaxation, 128 runs (175 atoms): 108 to 1,922 s each on 16 vCPUs (AMD EPYC, Intel Xeon).", "HSE06 single point, 3 runs (175 atoms): 608 to 1,364 s each on 16 vCPUs (AMD EPYC, Intel Xeon)."]}